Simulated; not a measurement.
{"subject": "Si₃Ge with As on 0.694% of the Si sites (2.5×10²⁰ cm⁻³)", "series": ["Dopants on 0.694% of the Si sites of Si₃Ge (2.5×10²⁰ cm⁻³)", "As on Si in Si₃Ge"], "host": {"name": "Si₃Ge", "space_group": "P-4m2", "conventional_vectors_ang": {"a": [0.0, -3.886, 0.0], "b": [3.886, 0.0, 0.0], "c": [0.0, 0.0, 5.493]}, "about": "Its lattice was relaxed beforehand in our DFT code, with r²SCAN. It's an ordered model of an alloy whose real crystals are usually disordered.", "conduction_edge_at": "M", "valence_edge_at": "Γ"}, "cell": {"about": "One neutral dopant in a periodic cell with the undoped lattice, so the dopants form an ordered array, all of them substitutional, with no pairs, clusters or compensating defects. It doesn't show whether so much can be dissolved, or how much of it would be active in a real sample. In particular, one neutral dopant can't form a negative DX centre by taking another's electron.", "formula": "Ge48Si143As", "nearest_dopants_apart_ang": 15.5, "vectors_ang": [[15.542, 0.0, 0.0], [0.0, 15.542, 0.0], [0.0, 0.0, 16.478]]}, "structure": {"method": "r²SCAN in VASP 6.6.1 (our patched build), on a k-mesh of 3×3×3, through Γ, with our own optimiser. PBEsol first relaxed 12 starts with no symmetry in a cell of 64 atoms: the dopant on each of the 2 distinct sites, and on the best one or two, with its neighbours moved out or in, with a bond broken in either of two ways, and shaken. r²SCAN then relaxed the lowest few there, each with the symmetry that it nearly had, and the best once more with no symmetry and a bond stretched. The lowest, and up to three others that might be lower at this concentration, were then relaxed in this cell. A form with less symmetry is taken only if it's lower by about 0.03 eV. In r²SCAN, a dopant whose valence differs from the replaced atom's began with a moment, and unless one is given lost it, or was lower without it. A hybrid's own relaxation, which wasn't run, might trap a carrier that this leaves free.", "site": "Si 2g, beside 2 Si and 2 Ge", "point_group": "mm2", "keeps_the_site's_symmetry": true, "dopant's_move_ang": 0.0, "bonds_ang": ["Si 2.427", "Si 2.427", "Ge 2.486", "Ge 2.486"], "the_replaced_atom's_bonds_ang": ["Si 2.362", "Si 2.362", "Ge 2.396", "Ge 2.396"], "atoms_near_the_dopant_ang": ["As 0.000 0.000 0.000", "Si 1.993 0.000 1.384", "Si -1.993 0.000 1.384", "Ge 0.000 -2.018 -1.452", "Ge 0.000 2.018 -1.452", "Si 1.938 -1.959 2.697", "Si 1.938 1.959 2.697", "Si -1.938 -1.959 2.697", "Si -1.938 1.959 2.697", "Si 3.897 0.000 -0.010", "Si -3.897 0.000 -0.010", "Si 0.000 3.905 0.025", "Si 0.000 -3.905 0.025", "Si 1.968 -1.938 -2.818", "Si 1.968 1.938 -2.818", "Si -1.968 -1.938 -2.818", "Si -1.968 1.938 -2.818"], "other_forms": [{"energy_over_it_eV": 0.03, "site": "Si 1c, beside 4 Si", "point_group": "-42m", "keeps_the_site's_symmetry": true, "dopant's_move_ang": 0.0, "bonds_ang": ["Si 2.431", "Si 2.431", "Si 2.431", "Si 2.431"]}], "notes": ["Another site or form lies close, and the other methods might prefer it."]}, "lattice_strain": {"no_result": "It's left out, as this cell's k-mesh is too coarse. "}, "bands": {"method": "Each method is a self-consistent run in VASP 6.6.1 (our patched build) on the structure above, with a Gaussian smearing of 0.08 eV and no spin–orbit coupling. Our own script unfolds its orbitals by projecting them on the host's Bloch states. A doped cell's band edge is where most of the weight of the host's edge state has gone, so the dopant's own states may lie in the gap beyond it. Where the dopant splits degenerate states, an edge or valley is the mean of those that fold onto one k-point of the cell. Changes are from the same cell with no dopant, and an edge's own shift is against the mean potential at the cores of the host's atoms beyond the dopant's neighbours. A share on an atom is that of the weight within all the atoms' spheres. Carriers count as free where over half of their orbital (or 35%, if that gives a whole number of them) lies on the host's few states nearest the edge, or nearly all on its nearest dozen, and the edge itself holds some. Two filled orbitals that share one such state evenly count as one. The plane waves reach 330 eV, with the PAW files As_GW, Ge_GW and Si_GW. The undoped host's Fermi surface for that many carriers comes from fine k-meshes of its primitive cell, in the same method, at 0 K, and gives the rigid bands' values. The unfolded band's shift and slope at 2 pairs of k-points then give the values with the dopant, and those with the same carriers in a uniform background in its place. Those points lie away from the array's Bragg planes, on HSE06's surface for the nearest of 0.5, 1, 2 or 3 carriers in the cell. An ordered array also slows an orbital just by mixing in the host's states that it folds nearby, as a random alloy wouldn't. So the slope is divided by that which the same mixture of up to 14 of the nearest would have in the rigid bands. The Fermi level and the edges keep the array's repulsion between those states, except among nearly level ones, whose mean is taken. The optical mass is ne²/ε₀ωp², with ωp unscreened, so a measured plasma edge lies lower by about √ε∞. It has no enhancement by phonons. None of these functionals has the carriers' dynamical screening, which narrows a real doped crystal's gap, and only the hybrid has part of their exchange. The array folds host states near the conduction edge onto each other, and the dopant's self-consistent potential mixes them. The scattering potential is the root-mean-square matrix element between those that first become nearly level, about 0.18 eV from the edge and 0.38 Å⁻¹ apart, times the cell's volume. Where a second band is nearly level at the same wavevector, the mean includes the element with it too, which may be zero by symmetry. In the Born approximation the rate of scattering between them goes as its square. It isn't a mobility, and says nothing of scattering between other states. It's left out where the dopant mixes them strongly with further levels.", "known_error": "The masses missed our check against measured plasma energies: for 10 pairs of host and dopant, HSE06's median error was 32%, and the meta-GGAs' 19 to 34%. In HSE06, Mo in In₂O₃ got no mass, and counts as a miss. P in Ge was within 1%, Sn in In₂O₃ about 10% too light, C in GaAs 45% too heavy, and Nb in SrTiO₃ 65% too light. Two labs' masses for Al in ZnO themselves differ by a factor of 1.8. The rise of the absorption edge, or of the Fermi level over the valence edge, missed our check: for 10 donors in oxides and GaN, HSE06's was always above the measured one, by a median of 0.24 eV, or 82%, and the meta-GGAs' by 0.23 to 0.29 eV. It had the right order in 39 of the 41 pairs of one lab's samples that differ by over 0.05 eV. The gap's narrowing by carriers missed our check: for Si in β-Ga₂O₃ and Zn in GaAs, HSE06 gave only about 12% of that inferred from measurements, and the meta-GGAs about 5%. In our tests on F in ZnO and Al in Si, a cutoff of 620 eV with finer grids moved the meta-GGAs' change of gap, Fermi level and mass by at most 1%. For Al in 54 atoms of Si, a finer k-mesh moved HSE06's by 3%, 1% and under 1%. The array's shape matters. For 147 dopants in two shapes of cell, scaled to one concentration, r²SCAN's change of gap differed by a median of 0.012 eV (28% of it), and for one in ten by over 0.04 eV, or more than its own size. Between two shapes of cell, for 120 donors and acceptors in r²SCAN, the dopant's effect on the Fermi level differed by a median of 0.006 eV (2% of its depth), and for one in ten by over 0.04 eV (9%). Its effect on the mass differed by under 4% of the mass for nine in ten. ", "r²SCAN, a meta-GGA": {"k_mesh": "3×3×3, through Γ", "spin": "It was run without spin.", "outcome": "Each dopant gives 1 free electron to the host's conduction band, or 2.5×10²⁰ cm⁻³.", "undoped_gap_eV": 0.553, "gap_change_eV": -0.007, "conduction_edge": {"shift_eV": -0.021, "weight_kept_percent": 100, "on_the_dopant_percent": 0.8}, "valence_edge": {"shift_eV": -0.014, "weight_kept_percent": 99, "on_the_dopant_percent": 0.4}, "next_valleys": [{"band": "conduction", "at": "0.33 of the way from Γ to Z", "from_the_edge_when_undoped_eV": 0.189, "change_eV": -0.012}], "free_electrons": {"with_the_dopant": {"fermi_level_above_the_conduction_edge_eV": 0.251, "fermi_level_above_the_valence_edge_eV": 0.797, "optical_mass_in_electron_masses": 0.436, "unscreened_plasma_energy_eV": 0.892}, "undoped_in_a_uniform_background": {"gap_change_eV": 0.0, "fermi_level_above_the_conduction_edge_eV": 0.252, "optical_mass_in_electron_masses": 0.434, "unscreened_plasma_energy_eV": 0.893}, "undoped_with_rigid_bands": {"fermi_level_above_the_conduction_edge_eV": 0.253, "optical_mass_in_electron_masses": 0.434, "optical_mass_by_axis": {"across c": 0.519, "along c": 0.327}, "unscreened_plasma_energy_eV": 0.893, "states_at_the_fermi_level_per_eV_cm3": 2.5e+21}, "rigid_bands'_change_with_spin_orbit_coupling": {"fermi_level's_depth_eV": 0.0, "optical_mass_percent": 0}}, "band_at_the_fermi_surface": {"slope_over_the_undoped_band's": 1.0, "at_each_pair_of_k_points": [1.01, 0.99], "with_only_the_seven_nearest_put_down_to_the_array": 0.99, "with_the_array's_own_slowing": 0.99, "weight_kept_percent": 98, "on_the_dopant_percent": 1.2, "mostly_in_its_shell": "p", "on_the_replaced_atom_when_undoped_percent": 0.5}, "scattering_potential_for_electrons_eV_ang3": 45.0}, "TASK, a meta-GGA made for band gaps": {"k_mesh": "3×3×3, through Γ", "spin": "It was run without spin.", "outcome": "Each dopant gives 1 free electron to the host's conduction band, or 2.5×10²⁰ cm⁻³.", "undoped_gap_eV": 0.756, "gap_change_eV": -0.016, "conduction_edge": {"shift_eV": -0.032, "weight_kept_percent": 100, "on_the_dopant_percent": 0.8}, "valence_edge": {"shift_eV": -0.016, "weight_kept_percent": 99, "on_the_dopant_percent": 0.4}, "next_valleys": [{"band": "conduction", "at": "0.33 of the way from Γ to Z", "from_the_edge_when_undoped_eV": 0.254, "change_eV": -0.009}], "free_electrons": {"with_the_dopant": {"fermi_level_above_the_conduction_edge_eV": 0.297, "fermi_level_above_the_valence_edge_eV": 1.038, "optical_mass_in_electron_masses": 0.448, "unscreened_plasma_energy_eV": 0.88}, "undoped_in_a_uniform_background": {"gap_change_eV": -0.01, "fermi_level_above_the_conduction_edge_eV": 0.299, "optical_mass_in_electron_masses": 0.445, "unscreened_plasma_energy_eV": 0.882}, "undoped_with_rigid_bands": {"fermi_level_above_the_conduction_edge_eV": 0.297, "optical_mass_in_electron_masses": 0.447, "optical_mass_by_axis": {"across c": 0.557, "along c": 0.321}, "unscreened_plasma_energy_eV": 0.88, "states_at_the_fermi_level_per_eV_cm3": 2.2e+21}}, "band_at_the_fermi_surface": {"slope_over_the_undoped_band's": 1.0, "at_each_pair_of_k_points": [1.01, 0.99], "with_only_the_seven_nearest_put_down_to_the_array": 1.0, "with_the_array's_own_slowing": 0.99, "weight_kept_percent": 98, "on_the_dopant_percent": 1.2, "mostly_in_its_shell": "p", "on_the_replaced_atom_when_undoped_percent": 0.5}, "scattering_potential_for_electrons_eV_ang3": 56.0}, "LAK, a meta-GGA made for gaps and bonding": {"k_mesh": "3×3×3, through Γ", "spin": "It was run without spin.", "outcome": "Each dopant gives 1 free electron to the host's conduction band, or 2.5×10²⁰ cm⁻³.", "undoped_gap_eV": 0.929, "gap_change_eV": -0.008, "conduction_edge": {"shift_eV": -0.023, "weight_kept_percent": 100, "on_the_dopant_percent": 0.9}, "valence_edge": {"shift_eV": -0.014, "weight_kept_percent": 99, "on_the_dopant_percent": 0.3}, "next_valleys": [{"band": "conduction", "at": "0.33 of the way from Γ to Z", "from_the_edge_when_undoped_eV": 0.156, "change_eV": -0.015}], "free_electrons": {"with_the_dopant": {"fermi_level_above_the_conduction_edge_eV": 0.223, "fermi_level_above_the_valence_edge_eV": 1.144, "optical_mass_in_electron_masses": 0.451, "unscreened_plasma_energy_eV": 0.876}, "undoped_in_a_uniform_background": {"gap_change_eV": 0.002, "fermi_level_above_the_conduction_edge_eV": 0.225, "optical_mass_in_electron_masses": 0.449, "unscreened_plasma_energy_eV": 0.878}, "undoped_with_rigid_bands": {"fermi_level_above_the_conduction_edge_eV": 0.226, "optical_mass_in_electron_masses": 0.448, "optical_mass_by_axis": {"across c": 0.513, "along c": 0.358}, "unscreened_plasma_energy_eV": 0.879, "states_at_the_fermi_level_per_eV_cm3": 2.7e+21}}, "band_at_the_fermi_surface": {"slope_over_the_undoped_band's": 0.99, "at_each_pair_of_k_points": [1.01, 0.98], "with_only_the_seven_nearest_put_down_to_the_array": 0.99, "with_the_array's_own_slowing": 0.98, "weight_kept_percent": 97, "on_the_dopant_percent": 1.6, "mostly_in_its_shell": "s", "on_the_replaced_atom_when_undoped_percent": 0.5}, "scattering_potential_for_electrons_eV_ang3": 54.0}, "no_result": {"HSE06": "It wasn't run in this cell."}, "agreement": "The methods agree on the number of free carriers. At the undoped lattice the gap changes by no more than 0.01 eV in r²SCAN and LAK, and narrows in TASK. Against the rigid bands', the optical mass changes by no more than 8% in r²SCAN, TASK and LAK."}, "run_times": ["PBEsol relaxation of a doped cell in VASP, 12 runs (64 atoms): 219 to 383 s each on 8 vCPUs (AMD EPYC, Intel Xeon).", "r²SCAN relaxation of a doped cell in VASP, 4 runs (64 to 192 atoms): 487 to 2,938 s each on 32 vCPUs (AMD EPYC, Intel Xeon).", "r²SCAN relaxation of a doped cell in VASP (64 atoms): 641 s on 16 vCPUs (AMD EPYC).", "r²SCAN bands of the doped cell in VASP (192 atoms): 1,460 s on 32 vCPUs (AMD EPYC).", "r²SCAN bands of the undoped cell in VASP (192 atoms): 1,219 s on 32 vCPUs (AMD EPYC).", "r²SCAN bands of the undoped cell with carriers in a uniform background in VASP (192 atoms): 1,813 s on 32 vCPUs (Intel Xeon).", "TASK bands of the doped cell in VASP (192 atoms): 1,931 s on 32 vCPUs (AMD EPYC).", "TASK bands of the undoped cell in VASP (192 atoms): 1,867 s on 32 vCPUs (Intel Xeon).", "TASK bands of the undoped cell with carriers in a uniform background in VASP (192 atoms): 1,649 s on 32 vCPUs (AMD EPYC).", "LAK bands of the doped cell in VASP (192 atoms): 2,391 s on 32 vCPUs (AMD EPYC).", "LAK bands of the undoped cell in VASP (192 atoms): 1,944 s on 32 vCPUs (AMD EPYC).", "LAK bands of the undoped cell with carriers in a uniform background in VASP (192 atoms): 1,388 s on 32 vCPUs (Intel Xeon).", "r²SCAN stress of the doped cell in VASP (192 atoms): 2,585 s on 32 vCPUs (Intel Xeon).", "r²SCAN stress of the undoped cell in VASP (192 atoms): 2,603 s on 32 vCPUs (AMD EPYC)."]}